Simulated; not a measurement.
{"material": "amorphous SiO₂/largely crystalline HfO₂ with an oxide layer of 75% C and 25% Lu", "family": "dipole layers between amorphous silica and largely crystalline hafnia", "design": {"dopant": "Lu", "codopant": "C", "share": 75}, "added_cations_1e14_per_cm2": {"C": 5.44, "Lu": 1.81}, "method": "Learned potentials made this structure. NEP89 quenched the two films, and PET-MAD relaxed them, and then, with every mass set to 25 u, melted the middle of the stack at 5000 K, held it at 3200 K for 4.5 ps, cooled it to 1400 K in 9 ps and then to 100 K, and relaxed it. r²SCAN at 500 eV (PAW, Γ point, dipole correction) then relaxed it for up to 12 steps, towards 0.12 eV/Å. Atoms tagged 0 stayed where the potentials put them, and those tagged 2 moved as one body. The undoped stacks' and crystalline oxides' values were calculated beforehand in the DFT code, with the same PAW files. A threshold shift is the vacuum step of a blank, which is the same stack with a layer of HfO₂, less this stack's. In trials with C alone, no chain of bonds joined the silica to the hafnia in 12 of 16 cells. The shift of such a cell is that of two separate faces with the oxide between them, and not of a bonded gate stack. About half of the carbon was free CO₂.", "check_against_measurements": "This method missed its check: for six elements, differences between mean shifts were 0.32 V off, where 0.25 was allowed and predicting no change gives 0.44. That supports a large change's direction, and not its size. The other quantities are unchecked. No measured shift was compared for C. No measured shift was compared for Lu.", "limits": "There is no silicon channel, gate metal or fixed charge, and the layer was put at the interface by hand. The potentials have no explicit long-range electrostatics. PET-MAD's energies favour large dipoles more than r²SCAN's do, so it probably exaggerates differences between layers. The slab's free faces can set its gap. The melt's height is fixed by an assumed volume for each oxide, which the added thickness mostly repeats.", "note": "This is one small glass. Its step scatters from glass to glass by 0.6 to 1.2 V, depending on the layer, so only the mean of many is a prediction. A state's shares are as the DFT code divides it among the atoms, and another division would give other shares.", "zero_of_the_shifts": "The blank only adds HfO₂ to HfO₂, which should shift nothing, yet its vacuum step lies 0.26 ± 0.05 V from that of the stack with no layer, for an unknown cause. So the zero of these shifts is unsure by about that much, and those from the blank were mostly more negative than the measured ones.", "threshold_shift_of_all_cells_V": {"mean": -0.466, "standard_error": 0.112, "cells": 119, "mean_from_the_stack_with_no_layer": -0.196}, "r2SCAN": {"vacuum_step_hafnia_less_silica_eV": -1.482, "slab_gap_eV": 3.57, "highest_filled_state_shares": {"Si": 0.0, "O": 0.92, "Hf": 0.0, "C": 0.02, "Lu": 0.06}, "lowest_empty_state_shares": {"Si": 0.0, "O": 0.39, "Hf": 0.61, "C": 0.0, "Lu": 0.0}, "threshold_shift_V": -0.313, "largest_force_left_eV_per_angstrom": 0.527, "dopants": {"C": {"effective_coordination_number": 2.63, "oxygen_bond_angstrom": 1.241, "share_of_its_oxygens_on_Si": 0.0, "share_of_its_oxygens_on_Hf": 0.44}, "Lu": {"effective_coordination_number": 5.88, "oxygen_bond_angstrom": 2.236, "share_of_its_oxygens_on_Si": 0.15, "share_of_its_oxygens_on_Hf": 0.38}}, "Si_O_Si_bridges": 47, "oxygens_on_one_Si": 2, "O_O_bonds": 0}, "structure_from_the_learned_potentials": {"cell_angstrom": [10.5, 10.5, 30.0], "elements": "Si O O Si O O Si O O O O O O O O O O O Si Si O Si O O O O Si Si O O Si O O Si Si O Si O Si Si O O O O Si Si O O O O O O O Si Si O O O Si Si Si O O Si O O O Si O O O Si O O O O Hf O O O O Hf O O O O Hf O O O O O O Hf O Hf O O Hf O O O O Hf Hf Hf Hf Hf O Hf Hf Hf Hf O Hf Hf Hf O Hf O O O O Hf O Hf O O O O O O O O O O Hf O O Hf O Hf O O O O O O C O O C O C O C Lu O O O C Lu O O O C O", "tags": "00100110100011011001000010011011101100100111100001101101110010010111010111121121111211222212122221221222112121112122112211122111221212221122211211111111111111111111111", "positions_angstrom": [[9.808, 4.388, 6.009], [6.827, 3.411, 7.803], [9.766, 6.469, 11.968], [0.954, 9.727, 6.456], [6.502, 7.398, 5.46], [4.878, 6.686, 9.882], [2.996, 4.492, 9.148], [2.878, 5.903, 8.365], [8.686, 7.44, 9.781], [0.759, 0.532, 5.471], [5.803, 4.938, 6.012], [9.678, 7.114, 7.464], [5.262, 5.57, 12.234], [4.226, 1.131, 11.547], [9.866, 4.404, 7.624], [3.076, 8.384, 9.203], [9.513, 1.42, 11.912], [4.779, 7.23, 7.298], [6.358, 0.833, 6.444], [8.629, 0.217, 11.225], [8.28, 4.0, 5.615], [10.03, 7.358, 5.901], [0.396, 3.266, 5.516], [7.738, 0.859, 7.343], [6.372, 4.448, 10.152], [0.888, 8.255, 5.775], [6.811, 3.658, 6.206], [10.095, 6.934, 10.445], [2.32, 9.922, 11.22], [4.859, 0.7, 7.161], [0.117, 4.194, 9.021], [3.072, 7.308, 11.618], [8.095, 8.328, 18.233], [3.263, 0.778, 7.595], [5.827, 3.393, 9.054], [3.227, 4.814, 10.735], [3.914, 7.117, 8.641], [10.159, 9.804, 7.478], [5.781, 1.568, 11.295], [6.037, 6.415, 6.656], [4.265, 3.652, 8.622], [10.326, 3.87, 12.556], [5.901, 1.929, 9.716], [1.646, 3.7, 8.84], [4.11, 6.114, 11.216], [0.844, 1.93, 6.321], [7.196, 6.24, 7.814], [6.655, 10.052, 5.463], [10.175, 5.834, 5.335], [1.578, 1.982, 11.317], [0.17, 5.644, 9.709], [2.39, 1.992, 6.884], [0.756, 8.037, 10.482], [2.772, 0.932, 10.816], [7.415, 8.677, 5.858], [9.012, 9.336, 11.927], [9.968, 3.157, 10.064], [3.054, 0.976, 9.203], [9.21, 0.554, 7.99], [8.287, 7.394, 8.233], [0.027, 2.595, 11.499], [6.299, 2.237, 5.6], [8.869, 8.301, 5.213], [2.32, 8.414, 10.664], [10.222, 1.77, 7.521], [7.815, 4.748, 12.355], [7.01, 0.531, 11.54], [6.364, 4.422, 11.778], [7.6, 8.695, 7.5], [8.951, 0.33, 9.588], [2.43, 9.941, 7.125], [9.298, 5.129, 12.897], [9.719, 0.507, 20.816], [9.819, 5.572, 21.173], [6.114, 5.424, 21.086], [6.238, 9.058, 24.775], [2.552, 4.147, 19.267], [3.052, 2.682, 20.595], [2.74, 9.06, 24.777], [8.498, 3.283, 20.384], [6.072, 2.343, 19.738], [8.282, 6.724, 17.002], [9.236, 8.192, 15.824], [4.485, 6.655, 22.773], [1.682, 7.551, 16.146], [7.986, 5.571, 18.557], [4.483, 2.657, 24.349], [9.736, 6.619, 24.734], [0.987, 9.38, 22.964], [2.736, 3.806, 24.787], [10.032, 9.917, 17.023], [6.234, 1.364, 24.72], [3.915, 3.082, 17.937], [2.737, 10.495, 23.244], [0.979, 1.409, 22.764], [6.239, 10.495, 23.247], [4.482, 1.404, 22.764], [4.528, 0.309, 18.947], [9.738, 10.499, 23.25], [9.738, 9.062, 24.782], [7.924, 0.612, 18.804], [4.488, 9.378, 22.958], [7.987, 1.408, 22.768], [4.488, 7.911, 24.354], [1.173, 1.431, 20.521], [9.552, 9.719, 18.973], [0.984, 2.657, 24.354], [7.84, 1.502, 20.647], [6.231, 3.806, 24.777], [6.091, 1.248, 17.958], [8.017, 5.135, 20.412], [2.947, 9.47, 19.111], [7.989, 7.911, 24.354], [0.939, 5.73, 18.948], [6.235, 5.246, 23.253], [2.735, 5.246, 23.259], [4.442, 6.579, 20.543], [2.85, 0.131, 21.02], [0.987, 7.913, 24.359], [9.735, 1.366, 24.725], [2.727, 0.347, 16.624], [2.64, 7.902, 20.29], [4.448, 4.503, 16.267], [9.737, 5.249, 23.26], [7.99, 6.657, 22.772], [0.882, 6.819, 20.709], [0.9, 2.943, 19.372], [3.941, 5.677, 18.846], [7.987, 4.131, 22.967], [7.991, 9.38, 22.962], [2.606, 5.388, 21.066], [2.737, 6.618, 24.73], [5.402, 8.125, 19.838], [2.733, 1.364, 24.715], [0.986, 4.132, 22.972], [6.24, 6.615, 24.725], [4.573, 1.388, 20.707], [9.861, 10.022, 14.809], [4.482, 4.128, 22.962], [7.985, 2.66, 24.354], [9.734, 3.808, 24.786], [5.945, 8.51, 17.936], [1.145, 10.432, 19.074], [0.983, 6.66, 22.776], [6.258, 0.286, 21.227], [3.109, 6.876, 14.619], [9.202, 5.9, 14.295], [10.216, 8.226, 20.056], [9.716, 9.424, 15.883], [5.703, 2.736, 16.67], [1.194, 7.853, 13.974], [1.976, 7.432, 14.888], [10.226, 5.75, 17.051], [0.758, 5.46, 17.654], [6.155, 10.152, 16.878], [4.659, 3.49, 16.948], [9.624, 8.097, 13.558], [1.786, 4.85, 17.174], [3.654, 10.092, 14.639], [5.967, 2.911, 12.21], [3.184, 10.46, 15.624], [3.528, 6.434, 16.7], [3.876, 8.403, 17.656], [5.358, 8.784, 12.538], [7.166, 8.158, 13.842], [6.265, 8.479, 13.179], [6.308, 6.986, 16.737]]}, "structure_after_r2SCAN": {"cell_angstrom": [10.5, 10.5, 30.0], "elements": "Si O O Si O O Si O O O O O O O O O O O Si Si O Si O O O O Si Si O O Si O O Si Si O Si O Si Si O O O O Si Si O O O O O O O Si Si O O O Si Si Si O O Si O O O Si O O O Si O O O O Hf O O O O Hf O O O O Hf O O O O O O Hf O Hf O O Hf O O O O Hf Hf Hf Hf Hf O Hf Hf Hf Hf O Hf Hf Hf O Hf O O O O Hf O Hf O O O O O O O O O O Hf O O Hf O Hf O O O O O O C O O C O C O C Lu O O O C Lu O O O C O", "tags": "00100110100011011001000010011011101100100111100001101101110010010111010111121121111211222212122221221222112121112122112211122111221212221122211211111111111111111111111", "positions_angstrom": [[9.808, 4.388, 6.009], [6.827, 3.411, 7.803], [9.675, 6.323, 11.993], [0.954, 9.727, 6.456], [6.502, 7.398, 5.46], [4.892, 6.672, 9.859], [3.007, 4.502, 9.157], [2.878, 5.903, 8.365], [8.707, 7.384, 9.787], [0.759, 0.532, 5.471], [5.803, 4.938, 6.012], [9.678, 7.114, 7.464], [5.327, 5.562, 12.217], [4.204, 1.035, 11.539], [9.866, 4.404, 7.624], [2.992, 8.338, 9.203], [9.495, 1.438, 11.909], [4.779, 7.23, 7.298], [6.358, 0.833, 6.444], [8.602, 0.278, 11.183], [8.28, 4.0, 5.615], [10.03, 7.358, 5.901], [0.396, 3.266, 5.516], [7.738, 0.859, 7.343], [6.424, 4.395, 10.174], [0.888, 8.255, 5.775], [6.811, 3.658, 6.206], [10.071, 6.818, 10.48], [2.236, 9.897, 11.204], [4.859, 0.7, 7.161], [0.137, 4.163, 9.003], [3.193, 7.367, 11.622], [8.855, 8.114, 17.752], [3.263, 0.778, 7.595], [5.829, 3.382, 9.056], [3.242, 4.842, 10.742], [3.914, 7.117, 8.641], [10.159, 9.804, 7.478], [5.736, 1.54, 11.282], [6.037, 6.415, 6.656], [4.265, 3.652, 8.622], [10.369, 3.81, 12.579], [5.85, 1.912, 9.707], [1.668, 3.684, 8.848], [4.161, 6.119, 11.232], [0.844, 1.93, 6.321], [7.196, 6.24, 7.814], [6.655, 10.052, 5.463], [10.175, 5.834, 5.335], [1.578, 1.952, 11.299], [0.222, 5.619, 9.694], [2.39, 1.992, 6.884], [0.735, 7.917, 10.756], [2.752, 0.891, 10.803], [7.415, 8.677, 5.858], [9.019, 9.378, 11.796], [9.98, 3.158, 10.071], [3.046, 0.948, 9.202], [9.21, 0.554, 7.99], [8.287, 7.394, 8.233], [0.046, 2.574, 11.494], [6.299, 2.237, 5.6], [8.869, 8.301, 5.213], [2.321, 8.374, 10.696], [10.222, 1.77, 7.521], [7.809, 4.595, 12.454], [7.006, 0.562, 11.522], [6.365, 4.361, 11.803], [7.6, 8.695, 7.5], [8.943, 0.382, 9.573], [2.43, 9.941, 7.125], [9.291, 4.991, 12.955], [10.436, 0.315, 20.306], [10.545, 5.411, 20.612], [6.885, 5.226, 20.523], [6.976, 8.899, 24.225], [3.309, 3.949, 18.687], [3.786, 2.507, 20.019], [3.478, 8.902, 24.227], [9.244, 3.112, 19.825], [6.804, 2.175, 19.188], [8.982, 6.454, 16.325], [9.753, 8.236, 15.316], [5.223, 6.496, 22.222], [2.561, 7.58, 15.762], [8.776, 5.268, 17.877], [5.221, 2.498, 23.798], [10.474, 6.46, 24.183], [1.725, 9.221, 22.413], [3.475, 3.647, 24.236], [10.769, 9.81, 16.563], [6.972, 1.205, 24.169], [4.695, 2.877, 17.34], [3.475, 10.336, 22.693], [1.717, 1.25, 22.214], [6.977, 10.336, 22.696], [5.221, 1.246, 22.213], [5.259, 0.126, 18.42], [10.476, 10.34, 22.699], [10.476, 8.904, 24.231], [8.62, 0.401, 18.286], [5.226, 9.219, 22.407], [8.725, 1.249, 22.217], [5.226, 7.752, 23.803], [1.896, 1.245, 19.949], [10.236, 9.491, 18.487], [1.722, 2.498, 23.803], [8.571, 1.336, 20.097], [6.97, 3.647, 24.226], [6.8, 1.071, 17.403], [8.776, 4.962, 19.78], [3.672, 9.297, 18.577], [8.728, 7.752, 23.804], [1.699, 5.51, 18.43], [6.973, 5.087, 22.702], [3.474, 5.088, 22.709], [5.208, 6.382, 20.0], [3.588, -0.037, 20.476], [1.726, 7.754, 23.808], [10.473, 1.208, 24.174], [3.376, 0.028, 16.248], [3.417, 7.714, 19.755], [5.213, 4.309, 15.671], [10.475, 5.09, 22.71], [8.728, 6.498, 22.221], [1.655, 6.621, 20.171], [1.654, 2.739, 18.768], [4.7, 5.478, 18.286], [8.726, 3.972, 22.416], [8.729, 9.221, 22.411], [3.363, 5.19, 20.518], [3.475, 6.459, 24.18], [6.238, 7.896, 19.371], [3.471, 1.205, 24.164], [1.724, 3.974, 22.421], [6.978, 6.457, 24.174], [5.308, 1.223, 20.158], [10.614, 10.017, 14.37], [5.22, 3.97, 22.411], [8.723, 2.501, 23.803], [10.472, 3.649, 24.236], [6.769, 8.34, 17.484], [1.861, 10.241, 18.568], [1.721, 6.501, 22.226], [6.989, 0.124, 20.682], [3.481, 6.408, 14.163], [9.252, 5.605, 14.437], [11.015, 8.039, 19.541], [10.386, 9.393, 15.432], [6.455, 2.524, 16.035], [1.521, 7.434, 13.755], [2.503, 7.144, 14.54], [11.094, 5.893, 16.512], [1.564, 5.404, 17.108], [6.884, 9.968, 16.357], [5.428, 3.287, 16.338], [10.114, 8.233, 13.157], [2.555, 4.762, 16.608], [4.059, 9.65, 14.211], [5.865, 2.877, 12.207], [3.712, 10.061, 15.232], [4.445, 6.293, 16.176], [4.688, 8.221, 17.206], [5.924, 8.503, 12.01], [7.564, 7.778, 13.483], [6.752, 8.156, 12.733], [6.959, 6.789, 16.285]]}, "run_times": ["melt and quench of 2 cells with the learned potential PET-MAD, 64 runs (167 atoms): 2,391 to 5,762 s each on 4 vCPUs (AMD EPYC, Intel Xeon).", "r²SCAN relaxation, 122 runs (167 atoms): 195 to 1,183 s each on 16 vCPUs (AMD EPYC, Intel Xeon).", "HSE06 single point, 4 runs (167 atoms): 502 to 599 s each on 16 vCPUs (AMD EPYC).", "r²SCAN relaxation (167 atoms): 534 s on 16 vCPUs (AMD EPYC)."]}